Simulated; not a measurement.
{"formula": "PtAuZn4", "space_group": "C2/m", "property": "Bader charges", "method": {"name": "r²SCAN, with Bader's analysis of the density", "program": "our DFT code", "known_error": "In our tests on over 100 crystals, our DFT code's and VASP's mean charges of an element differed by 0.01 e in the median, and by about 0.3 e at most, in perchlorates, where our DFT code's match a calculation with all the electrons."}, "notes": ["A Bader charge is not an oxidation state: in a salt it's usually smaller, and in an alloy it also counts how the atoms share the space.", "Our own script averages the atoms' charges, and gives any maximum of the density on a bond between two like atoms of a non-metal or metalloid to those atoms.", "Electrons between the atoms, as in an electride, count as an atom's unless the density has a maximum there.", "The values leave out spin–orbit coupling."], "structure": {"cell": {"a": 5.657, "b": 6.372, "c": 5.85, "beta": 98.16}, "sites": [["Pt", "2a", 0, 0, 0], ["Au", "2d", 0, 0.5, 0.5], ["Zn", "8j", 0.2486, 0.2793, 0.2392]], "relaxed_in": "r²SCAN", "starting_structure": "a calculated one from the Alexandria database"}, "values": {"mean_charges_e": {"Pt": -1.11, "Au": -0.88, "Zn": 0.5}, "mean_basin_volumes_Å3": {"Pt": 23.7, "Au": 24.2, "Zn": 14.1}}, "ground_state": {"method": "r²SCAN", "program": "our DFT code", "energy_above_hull_meV_per_atom": 83, "magnetic_order": "none"}, "run_times": {"this_property": ["Our DFT code, r²SCAN single point with Bader charges (6 atoms, 896 k-points): 60 s on 4 vCPUs (Intel Xeon)."]}}